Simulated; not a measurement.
{"formula": "Y6Al3O", "space_group": "Cmc2_1", "property": "electric field gradients and quadrupole couplings", "method": {"name": "r²SCAN", "program": "dft", "known_error": "In our tests on 74 crystals, none a known magnet or with a U, 83 quadrupole couplings lay typically 10% from the measured ones, but small ones can be far off, and in four salts with nearly degenerate d orbitals Fe's Mössbauer splittings were mostly 1.6 to 3 times too large."}, "notes": ["The gradients are for atoms at rest. Vzz is the tensor's principal value of largest size. A coupling is the size of eQVzz/h, for the isotope's tabulated quadrupole moment Q (Stone, IAEA, INDC(NDS)-0833, 2021). A site's number counts its element's sites in the structure's order."], "caution": "Some of these results are doubtful; see the notes after them.", "structure": {"cell": {"a": 11.795, "b": 13.975, "c": 6.216}, "sites": [["Y", "4a", 0, 0.0882, 0], ["Y", "4a", 0, 0.3064, 0.285], ["Y", "8b", 0.1585, 0.2934, 0.7984], ["Y", "8b", 0.2258, 0.4577, 0.3192], ["Al", "4a", 0, 0.4839, 0.5882], ["Al", "8b", 0.1129, 0.1215, 0.4709], ["O", "4a", 0, 0.2501, 0.9599]], "relaxed_in": "r²SCAN", "starting_structure": "a calculated one from the Alexandria database"}, "values": {"sites": {"Y1": {"Vzz_1e21_V_per_m2": -9.27, "asymmetry": 0.64}, "Y2": {"Vzz_1e21_V_per_m2": -10.7, "asymmetry": 0.93}, "Y3": {"Vzz_1e21_V_per_m2": -8.11, "asymmetry": 0.4}, "Y4": {"Vzz_1e21_V_per_m2": -4.85, "asymmetry": 0.93}, "Al1": {"Vzz_1e21_V_per_m2": 2.9, "asymmetry": 0.19, "Vzz_axis": "at 81° to its shortest bond (to Y)", "isotope": "27Al", "quadrupole_coupling_size_MHz": 10.3, "highest_NQR_line_MHz": 3.07}, "Al2": {"Vzz_1e21_V_per_m2": 1.62, "asymmetry": 0.73, "Vzz_axis": "at 54° to its shortest bond (to Al)", "isotope": "27Al", "quadrupole_coupling_size_MHz": 5.75, "highest_NQR_line_MHz": 1.59}, "O": {"Vzz_1e21_V_per_m2": -1.01, "asymmetry": 0.39, "isotope": "17O", "quadrupole_coupling_size_MHz": 0.626, "highest_NQR_line_MHz": 0.183}}}, "ground_state": {"method": "r²SCAN", "program": "dft", "energy_above_hull_meV_per_atom": 87, "magnetic_order": "ferromagnetic", "kind_of_order_is_decided_in_this_method": false}, "notes_on_the_results": {"notes": ["The run for the nuclei lost most of the crystal's weak moments, so its values aren't those of the magnetic state.", "By Löwdin's projections, Al1's p orbital along the axis of Vzz holds 0.70 electrons, and the two across it 0.94 each on average; Al2's p orbital along the axis of Vzz holds 0.84 electrons, and the two across it 0.91 each on average. These counts move charge from anions to cations, so they compare only between sites with like neighbours, and to about 0.03 electron. In our tests such counts followed large changes of a gradient, but not always those of about 10%.", "At Y1, Y2, Y3, Y4 and O, a coarser mesh of k-points may change the gradient by up to a quarter, or by 0.04 × 10²¹ V/m² where it is small.", "Where the asymmetry is near 1, Vzz's sign and axis say little.", "The remaining notes are on the crystal's structure and ground state.", "The magnetic order is undecided, since a rougher run with opposed spins, which are slight within the atomic spheres, ended near or below parallel spins and wasn't followed up. DFT often gives a metal weak moments that the real one lacks, so this one's may not be real."]}, "run_times": {"this_property": ["r²SCAN single point with electric field gradients, 2 runs (20 atoms, spin-polarised): 2.5 min (192 k-points) and 5.0 min (360 k-points) on 16 vCPUs (AMD EPYC).", "r²SCAN single point, 2 runs (20 atoms, 192 k-points, spin-polarised): 3.0 to 3.6 min each on 16 vCPUs (AMD EPYC).", "Together these used 3.7 vCPU-hours."]}}